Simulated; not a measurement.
{"material": "amorphous SiO₂/largely crystalline HfO₂ with an oxide layer of 75% Ce and 25% Ta", "family": "dipole layers between amorphous silica and largely crystalline hafnia", "design": {"dopant": "Ce", "codopant": "Ta", "share": 25}, "added_cations_1e14_per_cm2": {"Ce": 5.44, "Ta": 1.81}, "method": "Learned potentials made this structure. NEP89 quenched the two films, and PET-MAD relaxed them, and then, with every mass set to 25 u, melted the middle of the stack at 5000 K, held it at 3200 K for 4.5 ps, cooled it to 1400 K in 9 ps and then to 100 K, and relaxed it. r²SCAN at 500 eV (PAW, Γ point, dipole correction) then relaxed it for up to 12 steps, towards 0.12 eV/Å. Atoms tagged 0 stayed where the potentials put them, and those tagged 2 moved as one body. The undoped stacks' and crystalline oxides' values were calculated beforehand in the DFT code, with the same PAW files. A threshold shift is the vacuum step of a blank, which is the same stack with a layer of HfO₂, less this stack's.", "check_against_measurements": "This method missed its check: for six elements, differences between mean shifts were 0.32 V off, where 0.25 was allowed and predicting no change gives 0.44. That supports a large change's direction, and not its size. The other quantities are unchecked. No measured shift was compared for Ce.", "limits": "There is no silicon channel, gate metal or fixed charge, and the layer was put at the interface by hand. The potentials have no explicit long-range electrostatics. PET-MAD's energies favour large dipoles more than r²SCAN's do, so it probably exaggerates differences between layers. The slab's free faces can set its gap. The melt's height is fixed by an assumed volume for each oxide, which the added thickness mostly repeats.", "note": "This is one small glass. Its step scatters from glass to glass by 0.6 to 1.2 V, depending on the layer, so only the mean of many is a prediction. A state's shares are as the DFT code divides it among the atoms, and another division would give other shares.", "zero_of_the_shifts": "The blank only adds HfO₂ to HfO₂, which should shift nothing, yet its vacuum step lies 0.26 ± 0.05 V from that of the stack with no layer, for an unknown cause. So the zero of these shifts is unsure by about that much, and those from the blank were mostly more negative than the measured ones.", "threshold_shift_of_all_cells_V": {"mean": -0.373, "standard_error": 0.055, "cells": 120, "mean_from_the_stack_with_no_layer": -0.098}, "r2SCAN": {"vacuum_step_hafnia_less_silica_eV": -0.935, "slab_gap_eV": 1.153, "highest_filled_state_shares": {"O": 0.93, "Si": 0.0, "Hf": 0.04, "Ce": 0.03, "Ta": 0.0}, "lowest_empty_state_shares": {"O": 0.03, "Si": 0.0, "Hf": 0.0, "Ce": 0.97, "Ta": 0.0}, "threshold_shift_V": -0.636, "largest_force_left_eV_per_angstrom": 0.117, "dopants": {"Ce": {"effective_coordination_number": 5.46, "oxygen_bond_angstrom": 2.27, "share_of_its_oxygens_on_Si": 0.21, "share_of_its_oxygens_on_Hf": 0.73}, "Ta": {"effective_coordination_number": 4.74, "oxygen_bond_angstrom": 1.909, "share_of_its_oxygens_on_Si": 0.11, "share_of_its_oxygens_on_Hf": 0.56}}, "Si_O_Si_bridges": 43, "oxygens_on_one_Si": 10, "O_O_bonds": 0}, "structure_from_the_learned_potentials": {"cell_angstrom": [10.5, 10.5, 29.0], "elements": "O Si Si O O Si Si O O Si O O O O O O Si Si O O O O O Si O O O O O Si O O Si Si Si O O O O O Si O Si O O Si O Si O O O O O O Si Si Si O Si O Si O O O O O Si Si Si O O O O O O O Hf O O Hf Hf O Hf O Hf O O Hf O O O Hf O O Hf O Hf O O Hf O O O O Hf O O O Hf Hf O O O Hf O Hf O Hf O O O Hf O Hf O Hf O O O Hf O O Hf O O Hf O Hf O O O Hf O O O Ce O O Ta Ce Ce O O O O O O O O Ce O Ce O Ta O O Ce O O", "tags": "0111011010010010000011001111000001011000110100110100011000110100110110001221211212112121121222211112112222122112222121112112211212111221221121221111111111111111111111111", "positions_angstrom": [[3.617, 1.126, 7.225], [1.369, 2.096, 10.497], [7.426, 0.706, 11.545], [7.981, 0.974, 10.031], [2.63, 7.328, 5.398], [6.763, 4.727, 10.74], [3.07, 9.521, 14.051], [6.095, 4.151, 5.635], [0.184, 5.726, 15.449], [1.507, 3.139, 6.021], [9.418, 0.23, 5.852], [2.136, 8.208, 9.985], [2.141, 4.634, 5.782], [0.182, 6.115, 5.844], [6.152, 3.349, 10.084], [10.441, 2.784, 5.688], [6.279, 2.517, 5.825], [1.749, 6.162, 6.174], [7.219, 9.412, 6.703], [8.988, 1.961, 7.775], [2.615, 8.513, 12.784], [8.38, 1.479, 12.61], [2.459, 2.173, 5.124], [8.832, 9.543, 6.804], [5.847, 1.053, 11.733], [6.785, 4.12, 15.182], [8.643, 7.495, 10.708], [4.522, 8.041, 11.037], [9.32, 8.074, 6.408], [2.61, 7.685, 8.494], [4.846, 8.746, 6.165], [6.202, 2.205, 7.424], [6.778, 5.261, 6.625], [8.608, 8.487, 11.98], [9.443, 6.507, 6.78], [0.077, 1.432, 9.75], [5.668, 1.902, 14.248], [1.699, 2.822, 7.616], [9.465, 6.393, 8.411], [7.808, 2.2, 5.373], [1.412, 5.098, 11.287], [6.052, 6.106, 10.26], [3.26, 8.761, 5.941], [0.228, 5.984, 10.673], [5.09, 1.649, 5.108], [9.194, 1.832, 6.15], [2.707, 1.61, 9.686], [2.942, 7.765, 11.374], [9.324, 9.931, 8.303], [8.346, 4.912, 10.377], [3.969, 6.852, 8.807], [2.619, 8.9, 7.419], [6.53, 4.688, 8.125], [1.255, 1.601, 12.022], [4.813, 1.447, 12.921], [3.077, 2.262, 8.252], [6.088, 8.315, 7.071], [6.265, 6.781, 6.581], [9.284, 6.186, 10.002], [1.509, 3.735, 10.423], [3.602, 1.123, 5.594], [1.68, 9.96, 14.888], [8.343, 5.433, 6.281], [1.749, 6.509, 7.781], [10.01, 9.21, 12.284], [9.014, 4.409, 13.896], [5.746, 3.326, 8.502], [9.234, 0.932, 9.007], [5.207, 7.345, 9.731], [5.972, 8.356, 8.704], [3.092, 10.142, 5.091], [4.138, 3.494, 8.352], [6.793, 9.429, 20.198], [0.372, 7.757, 21.886], [0.421, 9.508, 23.84], [2.032, 9.433, 20.286], [1.787, 9.506, 22.365], [6.556, 4.684, 12.344], [5.198, 0.261, 17.92], [7.035, 2.5, 22.384], [9.659, 7.963, 20.036], [5.624, 0.754, 21.895], [6.315, 5.418, 16.764], [8.209, 4.79, 17.497], [9.627, 4.25, 23.476], [1.674, 6.076, 20.274], [8.479, 9.504, 23.906], [8.015, 4.179, 19.463], [0.717, 4.467, 17.672], [8.147, 4.249, 22.097], [2.228, 4.03, 15.248], [7.035, 6.0, 22.384], [3.222, 9.504, 23.9], [8.481, 6.004, 23.906], [1.786, 2.505, 22.363], [4.412, 8.734, 19.27], [4.79, 9.003, 17.0], [7.603, 1.742, 16.896], [5.504, 6.042, 14.465], [7.039, 9.502, 22.379], [2.56, 6.561, 17.434], [2.763, 9.075, 17.503], [5.665, 2.5, 23.856], [5.62, 4.249, 21.897], [1.785, 6.006, 22.365], [2.901, 7.757, 22.081], [9.953, 8.407, 16.186], [8.15, 7.752, 22.092], [9.625, 7.752, 23.475], [4.777, 4.284, 19.949], [9.707, 0.194, 17.839], [5.621, 7.745, 21.897], [8.48, 2.499, 23.909], [9.628, 0.753, 23.474], [5.666, 5.998, 23.856], [0.838, 4.255, 19.698], [0.37, 4.255, 21.884], [6.074, 7.573, 19.656], [9.678, 2.833, 19.465], [5.65, 7.195, 17.577], [0.423, 2.506, 23.841], [0.898, 9.682, 17.061], [7.046, 2.66, 20.274], [4.368, 4.254, 23.478], [5.665, 9.502, 23.847], [8.235, 8.675, 15.302], [9.481, 9.873, 20.19], [2.904, 0.754, 22.079], [4.273, 2.328, 20.028], [4.369, 7.753, 23.478], [4.303, 6.283, 19.864], [4.152, 8.954, 15.098], [0.121, 1.019, 19.643], [2.9, 4.258, 22.082], [0.421, 6.004, 23.842], [2.678, 7.639, 19.282], [0.375, 0.76, 21.884], [4.37, 0.752, 23.476], [1.564, 2.413, 20.313], [1.58, 0.746, 18.263], [8.152, 0.752, 22.089], [7.462, 5.684, 13.878], [3.223, 2.505, 23.892], [3.223, 6.007, 23.897], [6.962, 5.822, 20.337], [7.514, 0.204, 18.414], [9.66, 5.591, 19.631], [6.883, 9.369, 16.533], [0.368, 4.169, 14.435], [3.619, 0.527, 19.566], [0.061, 0.485, 13.373], [6.043, 4.334, 18.466], [7.819, 6.644, 15.747], [8.142, 7.712, 18.78], [8.139, 7.639, 13.345], [3.737, 0.286, 13.266], [1.094, 4.602, 12.789], [2.676, 6.13, 11.489], [10.371, 2.35, 14.774], [9.737, 6.307, 17.273], [7.452, 9.584, 11.758], [4.568, 4.151, 14.185], [4.01, 2.84, 12.615], [2.588, 4.785, 17.071], [8.852, 10.47, 14.687], [0.531, 8.057, 18.551], [7.869, 2.145, 14.932], [2.95, 4.14, 18.81], [4.425, 4.577, 16.459]]}, "structure_after_r2SCAN": {"cell_angstrom": [10.5, 10.5, 29.0], "elements": "O Si Si O O Si Si O O Si O O O O O O Si Si O O O O O Si O O O O O Si O O Si Si Si O O O O O Si O Si O O Si O Si O O O O O O Si Si Si O Si O Si O O O O O Si Si Si O O O O O O O Hf O O Hf Hf O Hf O Hf O O Hf O O O Hf O O Hf O Hf O O Hf O O O O Hf O O O Hf Hf O O O Hf O Hf O Hf O O O Hf O Hf O Hf O O O Hf O O Hf O O Hf O Hf O O O Hf O O O Ce O O Ta Ce Ce O O O O O O O O Ce O Ce O Ta O O Ce O O", "tags": "0111011010010010000011001111000001011000110100110100011000110100110110001221211212112121121222211112112222122112222121112112211212111221221121221111111111111111111111111", "positions_angstrom": [[3.617, 1.126, 7.225], [1.374, 2.035, 10.475], [7.419, 0.524, 11.497], [7.984, 0.927, 10.028], [2.63, 7.328, 5.398], [6.787, 4.689, 10.676], [3.146, 9.259, 14.006], [6.095, 4.151, 5.635], [0.374, 5.331, 15.301], [1.507, 3.139, 6.021], [9.418, 0.23, 5.852], [2.14, 8.224, 9.976], [2.141, 4.634, 5.782], [0.182, 6.115, 5.844], [6.157, 3.304, 10.069], [10.441, 2.784, 5.688], [6.279, 2.517, 5.825], [1.749, 6.162, 6.174], [7.219, 9.412, 6.703], [8.988, 1.961, 7.775], [2.616, 8.272, 12.768], [8.335, 1.231, 12.642], [2.459, 2.173, 5.124], [8.832, 9.543, 6.804], [5.828, 0.817, 11.637], [7.164, 3.767, 14.923], [8.651, 7.357, 10.695], [4.553, 8.026, 11.024], [9.32, 8.074, 6.408], [2.61, 7.685, 8.494], [4.846, 8.746, 6.165], [6.202, 2.205, 7.424], [6.778, 5.261, 6.625], [8.646, 8.344, 11.956], [9.443, 6.507, 6.78], [0.08, 1.365, 9.754], [5.656, 1.641, 14.145], [1.699, 2.822, 7.616], [9.465, 6.393, 8.411], [7.808, 2.2, 5.373], [1.519, 5.025, 11.177], [6.068, 6.076, 10.234], [3.26, 8.761, 5.941], [0.26, 5.888, 10.684], [5.09, 1.649, 5.108], [9.194, 1.832, 6.15], [2.713, 1.556, 9.665], [2.978, 7.681, 11.299], [9.324, 9.931, 8.303], [8.368, 4.812, 10.303], [3.969, 6.852, 8.807], [2.619, 8.9, 7.419], [6.53, 4.688, 8.125], [1.255, 1.585, 12.021], [4.795, 1.199, 12.824], [3.077, 2.262, 8.252], [6.088, 8.315, 7.071], [6.265, 6.781, 6.581], [9.328, 6.084, 9.982], [1.488, 3.663, 10.314], [3.602, 1.123, 5.594], [1.773, 9.674, 14.865], [8.343, 5.433, 6.281], [1.749, 6.509, 7.781], [10.056, 9.087, 12.192], [9.368, 4.444, 13.328], [5.746, 3.326, 8.502], [9.231, 0.918, 8.999], [5.226, 7.327, 9.717], [5.972, 8.356, 8.704], [3.092, 10.142, 5.091], [4.138, 3.494, 8.352], [7.073, 8.837, 19.98], [0.664, 7.143, 21.672], [0.712, 8.894, 23.627], [2.273, 8.85, 20.082], [2.078, 8.892, 22.152], [6.562, 4.608, 12.277], [5.298, -0.166, 17.8], [7.327, 1.886, 22.17], [9.895, 7.39, 19.908], [5.916, 0.14, 21.682], [6.498, 4.916, 16.59], [8.392, 4.282, 17.318], [9.919, 3.637, 23.262], [1.938, 5.471, 20.057], [8.771, 8.89, 23.692], [8.247, 3.61, 19.236], [0.945, 3.954, 17.47], [8.438, 3.636, 21.884], [2.395, 3.625, 15.016], [7.327, 5.387, 22.17], [3.514, 8.89, 23.686], [8.773, 5.39, 23.692], [2.078, 1.892, 22.149], [4.669, 8.198, 19.047], [4.99, 8.552, 16.88], [7.677, 1.426, 16.935], [5.704, 5.703, 14.559], [7.33, 8.888, 22.166], [2.846, 5.998, 17.24], [2.941, 8.523, 17.341], [5.957, 1.886, 23.643], [5.912, 3.635, 21.684], [2.077, 5.392, 22.152], [3.193, 7.143, 21.868], [10.162, 7.947, 16.057], [8.442, 7.138, 21.879], [9.917, 7.139, 23.262], [4.919, 3.744, 19.763], [9.851, -0.31, 17.744], [5.913, 7.131, 21.683], [8.772, 1.886, 23.696], [9.919, 0.139, 23.261], [5.958, 5.384, 23.643], [1.083, 3.666, 19.488], [0.662, 3.641, 21.67], [6.314, 6.995, 19.444], [9.938, 2.287, 19.264], [5.876, 6.685, 17.384], [0.714, 1.892, 23.628], [1.075, 9.172, 16.94], [7.423, 1.887, 19.966], [4.66, 3.64, 23.264], [5.956, 8.888, 23.633], [8.416, 8.306, 15.299], [9.739, 9.273, 20.072], [3.196, 0.14, 21.866], [4.563, 1.785, 19.982], [4.66, 7.139, 23.264], [4.539, 5.753, 19.677], [4.296, 8.694, 14.972], [0.311, 0.455, 19.484], [3.191, 3.644, 21.868], [0.713, 5.39, 23.628], [2.918, 7.089, 19.09], [0.666, 0.146, 21.67], [4.662, 0.139, 23.263], [1.84, 1.806, 20.1], [1.771, 0.221, 18.102], [8.444, 0.138, 21.876], [7.713, 5.415, 13.753], [3.515, 1.891, 23.679], [3.515, 5.393, 23.683], [7.224, 5.238, 20.128], [7.589, -0.033, 18.496], [9.891, 4.971, 19.455], [7.043, 8.994, 16.49], [0.517, 3.912, 14.162], [3.738, 0.061, 19.37], [0.151, 0.288, 13.332], [6.218, 3.77, 18.313], [8.057, 6.256, 15.636], [8.429, 7.051, 18.589], [8.214, 7.477, 13.312], [3.703, 0.058, 13.185], [1.514, 4.538, 12.704], [2.793, 6.046, 11.228], [10.286, 2.164, 14.576], [9.918, 5.832, 17.168], [7.478, 9.409, 11.686], [4.675, 3.958, 13.951], [4.034, 2.595, 12.468], [2.794, 4.232, 16.862], [8.998, 10.134, 14.65], [0.746, 7.466, 18.398], [7.836, 1.655, 14.907], [3.186, 3.521, 18.585], [4.652, 3.98, 16.232]]}, "run_times": ["melt and quench of 2 cells with the learned potential PET-MAD, 64 runs (169 atoms): 2,068 to 5,326 s each on 4 vCPUs (AMD EPYC, Intel Xeon).", "r²SCAN relaxation, 127 runs (169 atoms): 461 to 5,617 s each on 16 vCPUs (AMD EPYC, Intel Xeon).", "HSE06 single point, 4 runs (169 atoms): 771 to 1,297 s each on 16 vCPUs (AMD EPYC, Intel Xeon)."]}